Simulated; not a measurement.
{"formula": "CsTlUBr6", "space_group": "P-31c", "property": "magnetic ordering temperature, exchange couplings and magnons", "method": {"name": "r²SCAN+U (U = 1 eV on uranium) fit to collinear orders' energies, with a classical Monte Carlo", "program": "The DFT code and UppASD 6.0.2", "known_error": "Our tests had too few crystals with such spins to give its error."}, "notes": ["These values belong to the calculated collinear order, which may well not be the real one, and another order would have others.", "The couplings are from the energies of collinear orders, with the relaxed crystal held. 9 runs were made, in cells of up to 36 atoms. The k-meshes have 9 to 18 points.", "The remaining notes are on the crystal's structure and ground state.", "The ground state's moments on uranium are the spins alone, without the orbital moments that spin–orbit coupling brings. The real moments on uranium, and their order, may be quite different, or they may vanish.", "In our tests on UO₂, CeO₂ and CeF₃, the gap in r²SCAN+U was about 1 to 3 eV too narrow (against the measured gaps in Chen and Kaltsoyannis, J. Phys. Chem. C 126, 11426, 2022; Lukens et al., Chemical Science, 2023; and Itoh et al., Journal of Luminescence, 2009).", "With spin–orbit coupling a gap in r²SCAN+U is usually too narrow, so it needn't be nearer the real one than the gap without.", "r²SCAN+U can choose the wrong magnetic order, or give one to a crystal that really has none."], "caution": "Some of these results are doubtful; see the notes after them.", "structure": {"cell": {"a": 8.172, "c": 14.383}, "sites": [["Cs", "2b", 0, 0, 0], ["Tl", "2c", "1/3", "2/3", 0.25], ["U", "2d", "2/3", "1/3", 0.25], ["Br", "12i", 0.0477, 0.3973, 0.6364]], "relaxed_in": "r²SCAN+U (U = 1 eV on uranium)", "starting_structure": "a calculated one from the Alexandria database"}, "values": {"curie_temperature_K": null}, "ground_state": {"method": "r²SCAN+U", "program": "dft", "energy_above_hull_meV_per_atom": 40, "magnetic_order": "ferromagnetic", "kind_of_order_is_decided_in_this_method": false}, "notes_on_the_results": {"notes": ["The fit is too poor for any of the figures below to be given as a value. Such a misfit comes from couplings of more than two spins, from orbitals that are filled differently in different orders, or from longer couplings than could be fitted.", "They are fitted to E = −Σ J e·e over pairs of unit vectors, so a positive J favours parallel spins. There are 2 couplings, out to 8.6 Å, which take in those of longer bonds. Of the couplings, 1 is too small to tell from none, and taken as none. The fit misses the energies by 0.00 meV per spin, where those energies span 0.01 meV per spin. The spins are U 2.0 μB, by the orders' net moments. Spin–orbit coupling is left out, and the functional describes the f moments of U badly, so what follows may be far from the truth.", "No coupling reaches 0.01 meV, so its spins are as good as free, and there are no values.", "The remaining notes are on the crystal's structure and ground state.", "The magnetic order is undecided, since the lowest states are too close to rank with confidence. The spins lie 8.2 Å or more apart and hardly couple, so they would be paramagnetic at all but the lowest temperatures."]}, "run_times": {"this_property": ["r²SCAN+U single point, 2 runs (18 atoms, 18 k-points, spin-polarised): 69 to 80 s each on 4 vCPUs (Intel Xeon).", "r²SCAN+U single point, 7 runs (36 atoms, spin-polarised): from 63 s to 97 s (both of those: 12 k-points) on 16 vCPUs (Intel Xeon), summing to 9.0 min.", "Together these used 2.6 vCPU-hours."]}}